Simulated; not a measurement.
{"material": "P6₃/mmc Zr₃Al₃C₅(0001) on I4/m Nb₄N₅(100)", "family": "joints between two conductors", "design": {"substrate": "Nb4N5", "film": "Zr3Al3C5", "fit": 1}, "method": "One abrupt interface between two stoichiometric slabs in vacuum, at 0 K, with the film strained to the substrate. Indices are on the axes of each space group's standard setting. Each crystal was relaxed beforehand in r²SCAN+rVV10 in VASP. The learned potential PET-MAD ranked its faces and endings, and with D3 chose the arrangement, and but for magnetic metals and some other magnets set the film's thinning and inner displacements and each slab's far face, which DFT holds as they are. r²SCAN+rVV10 in our DFT code (PAW, 480 eV, dipole correction) relaxed up to 6 Å on each side of the interface, and the same atoms of each slab alone, for up to three pairs of endings. The values are those of the pair with the highest work of separation less the cost of its two cuts, which is the potential's less what the bare slabs gain in DFT.", "check_against_measurements": {"summary": "The works were compared with published values for 30 pairs. The 6 pairs of solid elements, whose values rest on estimated surface energies, were 0.27 J/m² off (root mean square), but the 24 of a metal on a carbide, nitride or boride, mostly measured as liquid drops and then raised by 28% (the median by which the solid metals' calculated surface energies exceed their liquids' measured surface tensions), were 1.3 J/m² too high on average, and their differences hardly beat predicting none (1.15 against 1.26 J/m²). The work functions of 41 faces, nearly all of elements, were 0.31 eV off, and 0.11 eV too low on average. Works between other compounds, and the distance, are unchecked. About a fifth of the library was added after this comparison: most of its magnets, ordered alloys and semimetals, every crystal of over 24 atoms, and those with Pr, Nd or a noble gas.", "properties": {"work of separation": {"bar": "missed, with an error in a change of 1.18 J/m², against a bar of 0.45 and 1.44 for predicting no change", "least_change_taken_as_resolved": "1.45 J/m²"}, "contact potential": {"bar": "missed, with an error in a change of 0.41 eV, against a bar of 0.30 and 0.82 for predicting no change", "least_change_taken_as_resolved": "0.45 eV"}}}, "warnings": ["Nothing tests how far the two crystals would react in time, or whether this interface could be grown. Other faces, endings or oxygen contents can give very different values."], "caution": "Some of these results are doubtful; see the notes after them.", "substrate": {"formula": "Nb4N5", "space_group": "I4/m", "lattice_lengths_A": [6.866, 6.866, 4.275], "face": "(100)", "cells_in_the_ending": 1, "outer_planes_before_relaxing": "N, NbN at 0.7 Å, NbN at 1.4 Å, NbN at 2.0 Å", "on_the_relaxed_bare_face": "each element's outermost atom lies at a depth of 0.0 Å for N and 0.7 Å for Nb", "bare_work_function_eV": 4.47}, "film": {"formula": "Zr3Al3C5", "space_group": "P6_3/mmc", "lattice_lengths_A": [3.344, 3.344, 27.586], "face": "(0001)", "cells_in_the_ending": 1, "outer_planes_before_relaxing": "Al, C at 0.7 Å, Zr at 2.3 Å", "on_the_relaxed_bare_face": "each element's outermost atom lies at a depth of 0.0 Å for Al, 0.5 Å for C and 2.2 Å for Zr", "note": "The lattice lengths are the unstrained crystal's, and the bare levels the strained film's.", "bare_work_function_eV": 2.76}, "fit": "12 cells of Zr₃Al₃C₅(0001) on 4 of Nb₄N₅(100), with [11-20] along [010], in 117.4 Å² and 276 atoms; the film is strained by +2.6% and −1.6% in the plane and −0.2% along its normal", "values": {"work_of_separation_J_per_m2": 2.14, "shortest_distance_across_A": 1.81, "contact_potential_eV": -1.71}, "standard_errors": {"work_of_separation_J_per_m2": 0.04, "contact_potential_eV": 0.62, "shortest_distance_across_A": 0.04}, "definitions": {"work_of_separation_J_per_m2": "The energy to part the interface into two relaxed slabs, with the film still strained.", "shortest_distance_across_A": "The shortest distance between an atom of the substrate and one of the film.", "contact_potential_eV": "The film's work function less the substrate's, on the bare faces that join.", "standard_errors": "Rough allowances for tied endings, a field in a slab, charge in r²SCAN's bands or a semimetal's gap on the k-mesh. They aren't statistical, and leave out the method's own error."}, "search": ["the learned potential PET-MAD, with D3's dispersion, relaxed 48 placings of 6 pairs of endings, and has a work of separation of 2.02 J/m² for this one", "Nb₄N₅ ends, before relaxing and in one cell of its face, in N, NbN at 0.7 Å, NbN at 1.4 Å, NbN at 2.0 Å", "Zr₃Al₃C₅ ends, before relaxing and in one cell of its face, in Al, C at 0.7 Å, Zr at 2.3 Å"], "other_endings": ["in the same DFT with Nb₄N₅ ending in NbN, NbN at 0.8 Å, NbN at 1.4 Å, NbN at 2.1 Å, which ranks 0.06 J/m² behind: contact potential −0.48 eV and work of separation 2.07 J/m², with a bare work function of 3.24 eV for Nb₄N₅ and Al–N nearest across (its joined cell's furthest atom, of N, moved 0.75 Å)", "in the same DFT with Nb₄N₅ ending in NbN, NbN at 0.8 Å, NbN at 1.4 Å, NbN at 2.1 Å and Zr₃Al₃C₅ ending in AlC, Al at 2.0 Å, C at 2.7 Å, which ranks 0.57 J/m² behind: contact potential +1.25 eV and work of separation 1.53 J/m², with a bare work function of 3.24 eV for Nb₄N₅, a bare work function of 4.49 eV for Zr₃Al₃C₅ and Al–N nearest across (its joined cell's furthest atom, of Nb, moved 0.57 Å)", "another pair of endings ties with the first, in this ranking or in the potential's alone, so its values could have come first"], "bonding": "shortest distance across 1.81 Å (Al–N, the film's atom first); contacts within 1.17 times their covalent radii and 0.7 Å of both atoms' shortest: Al–N 8.5 per nm² at 1.81–2.22 Å, Al–Nb 3.4 per nm² at 2.70–3.03 Å", "structure": {"cell_A": [[0.0, 6.866, 0.0], [-17.101, 0.0, 0.0], [0.0, 0.0, 40.32]], "symbols": "N Nb N Nb Nb N Nb N N N Nb N Nb Nb N Nb N N N Nb N Nb Nb N Nb N N N Nb N Nb Nb N Nb N N N Nb N Nb Nb N Nb N N N Nb N Nb Nb N Nb N N N Nb N Nb Nb N Nb N N N Nb N Nb Nb N Nb N N N Nb N Nb Nb N Nb N N N Nb N Nb Nb N Nb N N N Nb N Nb Nb N Nb N N N Nb N Nb Nb N Nb N N N Nb N Nb Nb N Nb N N N Nb N Nb Nb N Nb N N N Nb N Nb Nb N Nb N N N Nb N Nb Nb N Nb N N Al C Al C Zr C Zr C Zr C Al Al C Al C Zr C Zr C Zr C Al Al C Al C Zr C Zr C Zr C Al Al C Al C Zr C Zr C Zr C Al Al C Al C Zr C Zr C Zr C Al Al C Al C Zr C Zr C Zr C Al Al C Al C Zr C Zr C Zr C Al Al C Al C Zr C Zr C Zr C Al Al C Al C Zr C Zr C Zr C Al Al C Al C Zr C Zr C Zr C Al Al C Al C Zr C Zr C Zr C Al Al C Al C Zr C Zr C Zr C Al", "substrate_atoms": 144, "positions_from_the_learned_potential_A": [[-10.68, 2.17, 6.91], [-12.82, 2.22, 7.13], [-12.82, 4.16, 7.51], [-10.68, 4.08, 7.86], [-12.82, 6.05, 8.42], [-10.68, 6.17, 8.21], [-10.68, 1.34, 8.96], [-12.82, 1.39, 8.95], [-10.69, 3.42, 9.68], [-12.82, 5.47, 10.32], [-10.69, 5.5, 10.42], [-10.69, 0.65, 11.08], [-8.55, 0.71, 11.1], [-10.69, 2.7, 11.63], [-12.82, 2.77, 11.78], [-8.55, 4.92, 12.37], [-10.69, 4.76, 12.46], [-12.83, 6.87, 13.09], [-10.69, 2.11, 13.73], [-12.83, 1.95, 13.81], [-12.83, 4.07, 14.41], [-10.69, 4.15, 14.59], [-12.8, 6.15, 15.05], [-10.68, 6.25, 15.14], [-10.72, 1.47, 15.76], [-12.83, 1.3, 15.88], [-10.69, 3.45, 16.54], [-12.84, 5.49, 17.19], [-10.7, 5.46, 17.21], [-10.7, 0.74, 17.84], [-8.55, 0.93, 18.0], [-10.64, 2.82, 18.41], [-12.82, 2.66, 18.73], [-8.59, 5.01, 19.11], [-10.72, 4.9, 19.36], [-13.09, 6.63, 19.79], [-6.41, 2.17, 6.91], [-8.54, 2.22, 7.13], [-8.54, 4.16, 7.51], [-6.41, 4.08, 7.86], [-8.55, 6.05, 8.42], [-6.41, 6.17, 8.21], [-6.41, 1.34, 8.96], [-8.54, 1.39, 8.95], [-6.41, 3.42, 9.68], [-8.55, 5.47, 10.32], [-6.41, 5.5, 10.42], [-6.41, 0.65, 11.08], [-4.27, 0.71, 11.1], [-6.41, 2.7, 11.63], [-8.55, 2.77, 11.78], [-4.28, 4.92, 12.37], [-6.41, 4.76, 12.46], [-8.55, 6.87, 13.09], [-6.41, 2.11, 13.73], [-8.55, 1.95, 13.81], [-8.55, 4.07, 14.41], [-6.41, 4.16, 14.59], [-8.54, 6.16, 15.06], [-6.42, 6.26, 15.13], [-6.38, 1.46, 15.76], [-8.55, 1.35, 15.85], [-6.43, 3.47, 16.54], [-8.55, 5.61, 17.19], [-6.42, 5.49, 17.21], [-6.4, 0.77, 17.85], [-4.28, 0.74, 18.13], [-6.47, 2.88, 18.38], [-8.55, 2.85, 18.79], [-4.27, 4.72, 18.98], [-6.35, 4.89, 19.35], [-8.51, 0.04, 19.7], [-2.13, 2.17, 6.91], [-4.27, 2.22, 7.13], [-4.27, 4.16, 7.51], [-2.13, 4.08, 7.86], [-4.27, 6.05, 8.42], [-2.13, 6.17, 8.21], [-2.13, 1.34, 8.96], [-4.27, 1.39, 8.95], [-2.14, 3.42, 9.68], [-4.27, 5.47, 10.32], [-2.14, 5.5, 10.42], [-2.14, 0.65, 11.08], [-17.1, 0.71, 11.1], [-2.13, 2.7, 11.63], [-4.27, 2.77, 11.78], [-0.0, 4.92, 12.37], [-2.14, 4.76, 12.46], [-4.28, 6.87, 13.09], [-2.14, 2.11, 13.73], [-4.28, 1.95, 13.81], [-4.28, 4.07, 14.41], [-2.14, 4.12, 14.62], [-4.3, 6.16, 15.04], [-2.14, 6.18, 15.18], [-2.11, 1.36, 15.75], [-4.26, 1.32, 15.88], [-2.15, 3.36, 16.53], [-4.26, 5.54, 17.18], [-2.09, 5.39, 17.25], [-2.12, 0.6, 17.87], [-17.09, 0.51, 18.19], [-2.21, 2.66, 18.34], [-4.31, 2.7, 18.76], [-0.03, 4.52, 19.06], [-2.19, 4.52, 19.42], [-4.2, 6.74, 19.91], [-14.96, 2.17, 6.91], [-17.09, 2.22, 7.13], [-17.1, 4.16, 7.51], [-14.96, 4.08, 7.86], [-17.1, 6.05, 8.42], [-14.96, 6.17, 8.21], [-14.96, 1.34, 8.96], [-17.09, 1.39, 8.95], [-14.96, 3.42, 9.68], [-17.1, 5.47, 10.32], [-14.96, 5.5, 10.42], [-14.96, 0.65, 11.08], [-12.82, 0.71, 11.1], [-14.96, 2.7, 11.63], [-17.1, 2.77, 11.78], [-12.83, 4.92, 12.37], [-14.96, 4.76, 12.46], [-17.1, 6.87, 13.09], [-14.96, 2.11, 13.73], [-17.1, 1.95, 13.81], [-17.1, 4.07, 14.41], [-14.96, 4.12, 14.62], [-17.1, 6.14, 15.04], [-14.96, 6.17, 15.18], [-14.99, 1.35, 15.74], [-0.0, 1.29, 15.9], [-14.96, 3.34, 16.53], [-17.09, 5.38, 17.19], [-14.99, 5.34, 17.25], [-14.98, 0.58, 17.79], [-12.83, 0.68, 18.12], [-14.91, 2.64, 18.35], [-17.1, 2.42, 19.23], [-12.8, 4.68, 19.03], [-14.93, 4.45, 19.41], [-16.96, 6.42, 19.79], [-9.33, 2.18, 33.41], [-10.25, 0.46, 33.22], [-10.25, 0.47, 31.25], [-9.3, 2.18, 30.38], [-11.19, 2.18, 28.95], [-10.25, 0.46, 27.7], [-9.31, 2.18, 26.31], [-11.23, 2.18, 24.92], [-10.28, 0.45, 23.66], [-9.31, 2.12, 22.19], [-11.21, 2.18, 21.41], [-12.18, 3.9, 33.41], [-13.1, 2.18, 33.22], [-13.1, 2.18, 31.25], [-12.15, 3.9, 30.38], [-14.04, 3.9, 28.95], [-13.1, 2.18, 27.7], [-12.16, 3.9, 26.3], [-14.06, 3.9, 24.91], [-13.13, 2.18, 23.6], [-12.24, 3.93, 21.96], [-14.27, 3.97, 21.33], [-9.33, 5.61, 33.41], [-10.25, 3.9, 33.22], [-10.25, 3.9, 31.25], [-9.3, 5.61, 30.38], [-11.19, 5.61, 28.95], [-10.25, 3.9, 27.7], [-9.3, 5.61, 26.31], [-11.21, 5.6, 24.93], [-10.27, 3.89, 23.67], [-9.27, 5.48, 22.15], [-11.14, 5.58, 21.29], [-12.18, 0.46, 33.41], [-13.1, 5.61, 33.22], [-13.1, 5.62, 31.25], [-12.15, 0.47, 30.38], [-14.04, 0.47, 28.95], [-13.1, 5.61, 27.7], [-12.16, 0.47, 26.3], [-14.06, 0.49, 24.91], [-13.12, 5.62, 23.62], [-12.08, 0.47, 22.22], [-13.96, 0.4, 21.34], [-15.03, 2.18, 33.41], [-15.95, 0.46, 33.22], [-15.95, 0.47, 31.25], [-15.0, 2.18, 30.38], [-16.89, 2.18, 28.95], [-15.95, 0.46, 27.7], [-15.0, 2.2, 26.29], [-16.91, 2.21, 24.91], [-15.96, 0.51, 23.65], [-15.01, 2.14, 21.93], [-16.95, 2.16, 21.25], [-0.78, 3.9, 33.41], [-1.7, 2.18, 33.22], [-1.7, 2.18, 31.25], [-0.75, 3.9, 30.38], [-2.64, 3.9, 28.95], [-1.7, 2.18, 27.7], [-0.75, 3.91, 26.3], [-2.65, 3.91, 24.94], [-1.73, 2.19, 23.62], [-0.66, 3.96, 22.03], [-2.55, 4.01, 21.35], [-15.03, 5.61, 33.41], [-15.95, 3.9, 33.22], [-15.95, 3.9, 31.25], [-15.0, 5.61, 30.38], [-16.89, 5.61, 28.95], [-15.95, 3.9, 27.7], [-15.0, 5.63, 26.3], [-16.91, 5.64, 24.92], [-15.99, 3.94, 23.65], [-15.01, 5.68, 22.24], [-16.89, 5.82, 21.52], [-0.78, 0.46, 33.41], [-1.7, 5.61, 33.22], [-1.7, 5.62, 31.25], [-0.75, 0.47, 30.38], [-2.64, 0.47, 28.95], [-1.7, 5.61, 27.7], [-0.75, 0.48, 26.31], [-2.66, 0.49, 24.94], [-1.75, 5.67, 23.65], [-0.87, 0.57, 22.16], [-2.87, 0.42, 21.33], [-3.63, 2.18, 33.41], [-4.55, 0.46, 33.22], [-4.55, 0.47, 31.25], [-3.6, 2.18, 30.38], [-5.49, 2.18, 28.95], [-4.55, 0.46, 27.7], [-3.6, 2.19, 26.3], [-5.5, 2.16, 24.96], [-4.58, 0.43, 23.7], [-3.57, 2.24, 22.05], [-5.47, 2.17, 21.45], [-6.48, 3.9, 33.41], [-7.4, 2.18, 33.22], [-7.4, 2.18, 31.25], [-6.45, 3.9, 30.38], [-8.34, 3.9, 28.95], [-7.4, 2.18, 27.7], [-6.45, 3.89, 26.31], [-8.37, 3.88, 24.94], [-7.4, 2.14, 23.71], [-6.43, 3.84, 22.2], [-8.3, 3.72, 21.52], [-3.63, 5.61, 33.41], [-4.55, 3.9, 33.22], [-4.55, 3.9, 31.25], [-3.6, 5.61, 30.38], [-5.49, 5.61, 28.95], [-4.55, 3.9, 27.7], [-3.6, 5.61, 26.32], [-5.51, 5.61, 24.94], [-4.56, 3.92, 23.61], [-3.62, 5.57, 22.27], [-5.51, 5.75, 21.24], [-6.48, 0.46, 33.41], [-7.4, 5.61, 33.22], [-7.4, 5.62, 31.25], [-6.45, 0.47, 30.38], [-8.34, 0.47, 28.95], [-7.4, 5.61, 27.7], [-6.45, 0.45, 26.32], [-8.35, 0.44, 24.94], [-7.41, 5.57, 23.65], [-6.43, 0.47, 22.13], [-8.34, 0.42, 21.45]], "relaxed_positions_A": [[-10.68, 2.17, 6.91], [-12.82, 2.22, 7.13], [-12.82, 4.16, 7.51], [-10.68, 4.08, 7.86], [-12.82, 6.05, 8.42], [-10.68, 6.17, 8.21], [-10.68, 1.34, 8.96], [-12.82, 1.39, 8.95], [-10.69, 3.42, 9.68], [-12.82, 5.47, 10.32], [-10.69, 5.5, 10.42], [-10.69, 0.65, 11.08], [-8.55, 0.71, 11.1], [-10.69, 2.7, 11.63], [-12.82, 2.77, 11.78], [-8.55, 4.92, 12.37], [-10.69, 4.76, 12.46], [-12.83, 6.87, 13.09], [-10.69, 2.11, 13.73], [-12.83, 1.95, 13.81], [-12.83, 4.07, 14.41], [-10.69, 4.19, 14.58], [-12.77, 6.14, 15.05], [-10.67, 6.26, 15.18], [-10.73, 1.53, 15.81], [-12.84, 1.29, 15.9], [-10.69, 3.47, 16.54], [-12.81, 5.52, 17.19], [-10.67, 5.45, 17.24], [-10.7, 0.73, 17.85], [-8.55, 0.93, 18.01], [-10.63, 2.8, 18.5], [-12.83, 2.69, 18.7], [-8.55, 5.0, 19.16], [-10.71, 4.89, 19.41], [-13.05, 6.65, 19.79], [-6.41, 2.17, 6.91], [-8.54, 2.22, 7.13], [-8.54, 4.16, 7.51], [-6.41, 4.08, 7.86], [-8.55, 6.05, 8.42], [-6.41, 6.17, 8.21], [-6.41, 1.34, 8.96], [-8.54, 1.39, 8.95], [-6.41, 3.42, 9.68], [-8.55, 5.47, 10.32], [-6.41, 5.5, 10.42], [-6.41, 0.65, 11.08], [-4.27, 0.71, 11.1], [-6.41, 2.7, 11.63], [-8.55, 2.77, 11.78], [-4.28, 4.92, 12.37], [-6.41, 4.76, 12.46], [-8.55, 6.87, 13.09], [-6.41, 2.11, 13.73], [-8.55, 1.95, 13.81], [-8.55, 4.07, 14.41], [-6.41, 4.19, 14.59], [-8.55, 6.15, 15.05], [-6.43, 6.27, 15.19], [-6.37, 1.54, 15.81], [-8.55, 1.33, 15.86], [-6.42, 3.48, 16.54], [-8.55, 5.62, 17.2], [-6.44, 5.48, 17.26], [-6.4, 0.76, 17.85], [-4.27, 0.8, 18.09], [-6.46, 2.85, 18.51], [-8.54, 2.85, 18.71], [-4.25, 4.76, 18.99], [-6.34, 4.92, 19.43], [-8.53, 0.03, 19.72], [-2.13, 2.17, 6.91], [-4.27, 2.22, 7.13], [-4.27, 4.16, 7.51], [-2.13, 4.08, 7.86], [-4.27, 6.05, 8.42], [-2.13, 6.17, 8.21], [-2.13, 1.34, 8.96], [-4.27, 1.39, 8.95], [-2.14, 3.42, 9.68], [-4.27, 5.47, 10.32], [-2.14, 5.5, 10.42], [-2.14, 0.65, 11.08], [-17.1, 0.71, 11.1], [-2.13, 2.7, 11.63], [-4.27, 2.77, 11.78], [0.0, 4.92, 12.37], [-2.14, 4.76, 12.46], [-4.28, 6.87, 13.09], [-2.14, 2.11, 13.73], [-4.28, 1.95, 13.81], [-4.28, 4.07, 14.41], [-2.15, 4.15, 14.61], [-4.31, 6.15, 15.05], [-2.14, 6.19, 15.16], [-2.09, 1.36, 15.74], [-4.26, 1.3, 15.9], [-2.13, 3.39, 16.51], [-4.29, 5.55, 17.18], [-2.12, 5.43, 17.25], [-2.11, 0.62, 17.86], [-17.07, 0.59, 18.2], [-2.19, 2.7, 18.35], [-4.27, 2.74, 18.66], [-0.06, 4.56, 19.04], [-2.19, 4.54, 19.44], [-4.15, 6.76, 19.84], [-14.96, 2.17, 6.91], [-17.09, 2.22, 7.13], [-17.1, 4.16, 7.51], [-14.96, 4.08, 7.86], [-17.1, 6.05, 8.42], [-14.96, 6.17, 8.21], [-14.96, 1.34, 8.96], [-17.09, 1.39, 8.95], [-14.96, 3.42, 9.68], [-17.1, 5.47, 10.32], [-14.96, 5.5, 10.42], [-14.96, 0.65, 11.08], [-12.82, 0.71, 11.1], [-14.96, 2.7, 11.63], [-17.1, 2.77, 11.78], [-12.83, 4.92, 12.37], [-14.96, 4.76, 12.46], [-17.1, 6.87, 13.09], [-14.96, 2.11, 13.73], [-17.1, 1.95, 13.81], [-17.1, 4.07, 14.41], [-14.96, 4.14, 14.64], [-17.1, 6.15, 15.05], [-14.95, 6.18, 15.19], [-15.01, 1.34, 15.75], [-0.0, 1.28, 15.94], [-14.97, 3.36, 16.54], [-17.09, 5.45, 17.2], [-14.96, 5.38, 17.28], [-14.99, 0.59, 17.85], [-12.85, 0.74, 18.09], [-14.91, 2.66, 18.39], [-17.12, 2.46, 19.22], [-12.8, 4.73, 19.06], [-14.93, 4.46, 19.46], [-17.02, 6.44, 19.78], [-9.36, 2.25, 33.42], [-10.28, 0.54, 33.23], [-10.28, 0.54, 31.26], [-9.33, 2.26, 30.39], [-11.22, 2.26, 28.96], [-10.28, 0.54, 27.71], [-9.34, 2.25, 26.33], [-11.25, 2.25, 24.93], [-10.3, 0.53, 23.66], [-9.33, 2.21, 22.23], [-11.2, 2.24, 21.34], [-12.21, 3.97, 33.42], [-13.13, 2.25, 33.23], [-13.13, 2.26, 31.26], [-12.18, 3.97, 30.39], [-14.07, 3.97, 28.96], [-13.13, 2.25, 27.71], [-12.19, 3.98, 26.3], [-14.09, 3.97, 24.91], [-13.13, 2.26, 23.59], [-12.28, 4.0, 21.97], [-14.31, 4.05, 21.34], [-9.36, 5.69, 33.42], [-10.28, 3.97, 33.23], [-10.28, 3.97, 31.26], [-9.33, 5.69, 30.39], [-11.22, 5.69, 28.96], [-10.28, 3.97, 27.71], [-9.34, 5.68, 26.32], [-11.24, 5.68, 24.96], [-10.29, 3.96, 23.68], [-9.33, 5.6, 22.23], [-11.15, 5.64, 21.26], [-12.21, 0.54, 33.42], [-13.13, 5.69, 33.23], [-13.13, 5.69, 31.26], [-12.18, 0.54, 30.39], [-14.07, 0.54, 28.96], [-13.13, 5.69, 27.71], [-12.2, 0.54, 26.31], [-14.08, 0.56, 24.92], [-13.13, 5.71, 23.64], [-12.11, 0.54, 22.23], [-13.96, 0.44, 21.33], [-15.06, 2.25, 33.42], [-15.98, 0.54, 33.23], [-15.98, 0.54, 31.26], [-15.03, 2.26, 30.39], [-16.92, 2.26, 28.96], [-15.98, 0.54, 27.71], [-15.03, 2.27, 26.3], [-16.94, 2.28, 24.91], [-15.96, 0.59, 23.66], [-15.03, 2.19, 21.92], [-16.97, 2.23, 21.25], [-0.81, 3.97, 33.42], [-1.73, 2.25, 33.23], [-1.73, 2.26, 31.26], [-0.78, 3.97, 30.39], [-2.67, 3.97, 28.96], [-1.73, 2.25, 27.71], [-0.78, 3.98, 26.31], [-2.68, 3.97, 24.94], [-1.75, 2.25, 23.62], [-0.69, 4.03, 22.03], [-2.58, 4.08, 21.35], [-15.06, 5.69, 33.42], [-15.98, 3.97, 33.23], [-15.98, 3.97, 31.26], [-15.03, 5.69, 30.39], [-16.92, 5.69, 28.96], [-15.98, 3.97, 27.71], [-15.03, 5.7, 26.32], [-16.93, 5.71, 24.93], [-16.01, 4.03, 23.67], [-15.04, 5.76, 22.25], [-16.91, 5.88, 21.53], [-0.81, 0.54, 33.42], [-1.73, 5.69, 33.23], [-1.73, 5.69, 31.26], [-0.78, 0.54, 30.39], [-2.67, 0.54, 28.96], [-1.73, 5.69, 27.71], [-0.78, 0.55, 26.32], [-2.69, 0.56, 24.93], [-1.77, 5.75, 23.65], [-0.91, 0.62, 22.17], [-2.92, 0.47, 21.29], [-3.66, 2.25, 33.42], [-4.58, 0.54, 33.23], [-4.58, 0.54, 31.26], [-3.63, 2.26, 30.39], [-5.52, 2.26, 28.96], [-4.58, 0.54, 27.71], [-3.62, 2.26, 26.31], [-5.53, 2.23, 24.96], [-4.61, 0.5, 23.67], [-3.62, 2.31, 22.02], [-5.59, 2.28, 21.36], [-6.51, 3.97, 33.42], [-7.43, 2.25, 33.23], [-7.43, 2.26, 31.26], [-6.48, 3.97, 30.39], [-8.37, 3.97, 28.96], [-7.43, 2.25, 27.71], [-6.48, 3.96, 26.33], [-8.4, 3.96, 24.97], [-7.41, 2.22, 23.73], [-6.48, 3.95, 22.31], [-8.33, 3.83, 21.59], [-3.66, 5.69, 33.42], [-4.58, 3.97, 33.23], [-4.58, 3.97, 31.26], [-3.63, 5.69, 30.39], [-5.52, 5.69, 28.96], [-4.58, 3.97, 27.71], [-3.63, 5.68, 26.32], [-5.52, 5.69, 24.96], [-4.59, 3.99, 23.61], [-3.67, 5.64, 22.26], [-5.6, 5.8, 21.22], [-6.51, 0.54, 33.42], [-7.43, 5.69, 33.23], [-7.43, 5.69, 31.26], [-6.48, 0.54, 30.39], [-8.37, 0.54, 28.96], [-7.43, 5.69, 27.71], [-6.48, 0.52, 26.33], [-8.38, 0.52, 24.98], [-7.43, 5.64, 23.68], [-6.48, 0.54, 22.17], [-8.37, 0.52, 21.45]], "largest_force_eV_per_A": 0.079}, "notes_on_the_results": {"warnings": ["Zr₃Al₃C₅ has few states at its Fermi level, which its faces, strain or doping can therefore move, and it's calculated without spin–orbit coupling."]}, "run_times": ["structure search with the learned potential PET-MAD and D3 (276 atoms): 939 s on 16 vCPUs (AMD EPYC).", "r²SCAN+rVV10 relaxation of a slab in our DFT code, 7 runs (132 to 276 atoms): 66 to 2,480 s each on 16 vCPUs (AMD EPYC, Intel Xeon).", "r²SCAN+rVV10 single point of a slab in our DFT code, 3 runs (276 atoms): 272 to 447 s each on 60 vCPUs (AMD EPYC, Intel Xeon).", "r²SCAN+rVV10 single point of a slab in our DFT code, 4 runs (132 to 144 atoms): 83 to 184 s each on 16 vCPUs (AMD EPYC, Intel Xeon)."]}